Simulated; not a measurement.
{"formula": "Ta3Ru", "space_group": "Immm", "property": "electric field gradients and quadrupole couplings", "method": {"name": "r²SCAN", "program": "dft", "known_error": "In our tests on 74 crystals, 83 quadrupole couplings of various elements lay typically 10% from the measured ones, and within 25% four times in five, though small ones can be far off."}, "notes": ["The gradients are for atoms at rest. Vzz is the tensor's principal value of largest size. A coupling is the size of eQVzz/h, for the isotope's tabulated quadrupole moment Q (Stone, IAEA, INDC(NDS)-0833, 2021). A site's number counts its element's sites in the structure's order.", "Spin–orbit coupling is left out, which can move the gradients at and beside Ta. In our tests it moved some heavy elements' by next to nothing, and Bi's in Bi₂Se₃ by over half."], "caution": "Some of these results are doubtful; see the notes after them.", "structure": {"cell": {"a": 3.197, "b": 4.536, "c": 9.246}, "sites": [["Ta", "2a", 0, 0, 0], ["Ta", "4j", 0.5, 0, 0.2556], ["Ru", "2c", 0.5, 0.5, 0]], "relaxed_in": "r²SCAN", "starting_structure": "a calculated one from the Alexandria database"}, "values": {"sites": {"Ta1": {"Vzz_1e21_V_per_m2": 2.98, "asymmetry": 0.7, "isotope": "181Ta", "quadrupole_coupling_size_MHz": 228, "highest_NQR_line_MHz": 46.4}, "Ta2": {"Vzz_1e21_V_per_m2": -9.46, "asymmetry": 0.35, "isotope": "181Ta", "quadrupole_coupling_size_MHz": 725, "highest_NQR_line_MHz": 154}, "Ru": {"Vzz_1e21_V_per_m2": 7.67, "asymmetry": 0.24, "Vzz_axis": "along a", "isotope": "101Ru", "quadrupole_coupling_size_MHz": 85.3, "highest_NQR_line_MHz": 25.3}}}, "ground_state": {"method": "r²SCAN", "program": "dft", "energy_above_hull_meV_per_atom": 29, "magnetic_order": "none"}, "notes_on_the_results": {"notes": ["By Löwdin's projections, Ru's d orbitals hold 7.27 electrons, and dxy + dx²−y² − (dxz + dyz)/2 − dz² is +0.02, with z along the axis of Vzz. These counts move charge from anions to cations, so they compare only between sites with like neighbours, and to about 0.03 electron. A positive imbalance makes Vzz more positive, but uneven p orbitals, which aren't counted, often outweigh it.", "At Ta1 and Ta2, a coarser mesh of k-points may change the gradient by up to a quarter, or by 0.04 × 10²¹ V/m² where it is small.", "The remaining notes are on the crystal's structure and ground state.", "The crystal lies 29 meV per atom above another structure of this formula, one from Alexandria in space group P4/mmm."]}, "run_times": {"this_property": ["r²SCAN single point with electric field gradients, 2 runs (4 atoms): 10 s (6,000 k-points) and 30 s (15,552 k-points) on 16 vCPUs (Intel Xeon).", "r²SCAN single point (4 atoms, 3,456 k-points): 51 s on 4 vCPUs (Intel Xeon).", "Together these used 14 vCPU-minutes."]}}